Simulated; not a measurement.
{"formula": "HgZr4S8", "space_group": "R-3m", "property": "relaxed structure and formation energy", "method": {"name": "r²SCAN+rVV10", "program": "dft"}, "notes": ["A learned potential took the relaxation's first steps, and DFT finished it. No distortion of lower symmetry was looked for, except any that an order of spins or orbitals brings, so the crystal may be unstable against one.", "The values with spin–orbit coupling rest on a further run, with no atom moved. All the others leave it out.", "The hull is built from a list of measured and predicted phases of these elements, in the same method. Most of those were relaxed by a learned potential and then loosely by DFT, which in a few left the potential's cell as it was.", "In our tests the cohesive energies of 22 transition metals missed by 0.4 eV per atom on average, and a compound carries its elements' errors in proportion.", "A label such as Zr1 counts that element's sites, in the structure's order.", "Our list of phases has no other structure of this formula, so none was compared."], "caution": "Some of these results are doubtful; see the notes after them.", "values": {"formation_energy_eV_per_atom": -1.587, "energy_above_hull_meV_per_atom": 71, "cohesive_energy_eV_per_atom": 5.38, "band_gap_eV": 0.14, "gap_is_direct": true, "least_direct_gap_eV": 0.14, "density_g_per_cm3": 3.67, "volume_Å3_per_atom": 28.64, "magnetic_order": "none", "formation_energy_with_spin_orbit_eV_per_atom": -1.581, "band_gap_with_spin_orbit_eV": 0.14, "least_direct_gap_with_spin_orbit_eV": 0.14, "dimensions_of_bonding": 3, "is_polar": false, "nearest_neighbours_Å": {"Zr–S": 2.57, "Hg–S": 3.31}, "neighbours": {"Hg": "6 S at 3.31 Å", "Zr1": "6 S at 2.57 Å [ZrS₆ octahedron]", "Zr2": "6 S at 2.57 Å [ZrS₆ octahedron]", "S1": "3 Zr at 2.57 Å", "S2": "3 Zr at 2.57 Å and 1 Hg at 3.31 Å"}, "shortest_distances_of_other_pairs_Å": {"Zr–Zr": 3.67}, "lowest_mixture_of_other_formulas": [{"formula": "ZrS2", "space_group": "P-3m1", "share_of_atoms": 0.923, "formation_energy_eV_per_atom": -1.796, "structure_is_from": "the Materials Project"}, {"formula": "Hg", "share_of_atoms": 0.077}], "energy_above_that_mixture_meV_per_atom": 71}, "structure": {"cell": {"a": 7.339, "c": 23.946}, "sites": [["Hg", "3a", 0, 0, 0], ["Zr", "3b", 0, 0, 0.5], ["Zr", "9d", 0.5, 0, 0.5], ["S", "6c", 0, 0, 0.2272], ["S", "18h", 0.1664, 0.8336, 0.1061]], "relaxed_in": "r²SCAN+rVV10", "before_relaxation": {"source": "a calculated one from the Alexandria database", "space_group": "R-3m", "cell": {"a": 7.375, "c": 26.831}, "sites": [["Hg", "3a", 0, 0, 0], ["Zr", "3b", 0, 0, 0.5], ["Zr", "9d", 0.5, 0, 0.5], ["S", "6c", 0, 0, 0.2211], ["S", "18h", 0.1666, 0.8334, 0.1122]]}}, "notes_on_the_results": {"notes": ["With a gap as narrow as this crystal's, r²SCAN+rVV10 can put the wrong valley lowest, as it does in Ge.", "Through its 6 S, Hg shares edges with 6 Zr, and corners with 6 Zr. Through its 6 S, Zr1 shares edges with 6 Zr, and corners with 6 Hg. Through its 6 S, Zr2 shares edges with 2 Hg and 6 Zr.", "The crystal's strongest bonds, judged by their lengths, formed layers before its relaxation, and now form a three-dimensional network. A bond that joins them, Hg–S, has shortened from 3.69 to 3.31 Å.", "The formation energy is relative to solid Hg, ω-Zr (lower in r²SCAN+rVV10 than its usual form) and orthorhombic S₈.", "No moments survive from a start with parallel spins.", "The band gap is direct, at the zone-boundary point k = (0, 0, 1.5). The conduction bands are as low at Γ, to within 0.01 eV. Here k is in the reciprocal axes of the conventional cell.", "Spin–orbit coupling changes the gap by at most a third, and on average narrows the direct gaps by under a third of the least one, so the bands are taken not to be inverted by it.", "In r²SCAN+rVV10, a gap as narrow as this crystal's is often half the real one, or less."], "on_the_method": {"known_error": "On compounds with a large volume per atom in our tests, it missed measured formation enthalpies by 0.06 eV per atom and volumes by 1.7% on average. Its competing phases and elements may have used any of our builds. Put on one zero, their energies agreed within 0.13 meV per atom in nine of ten, but about one magnetic run in fifty ended in another state."}}, "run_times": {"relaxation_and_ground_state": ["The learned potential PET-MAD, first guess at the structure, which DFT may not use (13 atoms): 12 s on 4 vCPUs (AMD EPYC).", "r²SCAN+rVV10 single point, 5 runs (13 atoms): from 15 s (50 k-points, light settings) to 22 s (50 k-points, spin-polarised, light settings) on 4 vCPUs (Intel Xeon), summing to 88 s.", "r²SCAN+rVV10 relaxation, 2 runs (13 atoms): 6 s (4×4×4 k-mesh, 7 steps) and 17 s (100 k-points, 2 steps) on 16 vCPUs.", "r²SCAN+rVV10 single point with band energies, 2 runs (13 atoms, 100 k-points): 3 s (bands at 17 k-points) and 12 s (bands at 50 k-points) on 16 vCPUs.", "r²SCAN+rVV10 single point with band energies (13 atoms, 100 k-points, bands at 3 k-points): 17 s on 4 vCPUs (Intel Xeon).", "r²SCAN+rVV10+SOC single point with band energies, 2 runs (13 atoms, 50 k-points): 6 s (bands at 10 k-points) and 21 s (with a search for the band edges over many further k-points) on 16 vCPUs.", "Together these used 25 vCPU-minutes."]}}